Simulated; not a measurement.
{"formula": "MnO2", "space_group": "C2/m", "property": "core-level binding energy in X-ray photoemission", "of": {"line": "O 1s"}, "method": {"name": "r²SCAN+U (U = 1.7 eV on Mn) without the valence electrons' spin–orbit coupling, with a core electron taken out of one atom in a supercell of 54 atoms, and the valence electrons relaxed (ΔSCF)", "program": "dft", "known_error": "We have set no line with a U against a measurement. Without one, r²SCAN's own energies in crystals with a gap were usually too high, by up to 1.3 eV for a 1s line and 3.8 for others."}, "notes": ["The spins were started in the crystal's ferrimagnetic order.", "Counted from the valence band's top, an energy tells as much of that top as of the atom's charge, and a spectrum that is counted from the Fermi level would lie higher.", "The sites of O are numbered as the structure lists them, and a value without a site is the mean over its atoms.", "The energies are the calculation's own, with no measured line to set their scale. In the supercell, the DFT code's search for a lower state of the electrons was off. Satellites, vibrations and surfaces are left out.", "The remaining notes are on the crystal's structure and ground state.", "In our tests on oxides, the gap in r²SCAN with a U missed measured ones by 0.5 eV on average, and was about as often too wide as too narrow.", "r²SCAN+U can choose the wrong magnetic order, or give one to a crystal that really has none."], "values": {"binding_energy_from_the_valence_band_top_eV": 528.47, "binding_energy_from_the_valence_band_top_by_site_eV": {"O1": 528.43, "O2": 528.56, "O3": 528.43}, "counted_from": "the valence band's top"}, "structure": {"cell": {"a": 13.619, "b": 2.87, "c": 4.467, "beta": 92.57}, "sites": [["Mn", "2a", 0, 0, 0], ["Mn", "4i", 0.3412, 0, 0.4788], ["O", "4i", 0.0994, 0, 0.3104], ["O", "4i", 0.2281, 0, 0.7148], ["O", "4i", 0.4378, 0, 0.1873]], "relaxed_in": "r²SCAN+U (U = 1.7 eV on Mn)", "starting_structure": "a calculated one from the Materials Project"}, "ground_state": {"method": "r²SCAN+U", "program": "dft", "energy_above_hull_meV_per_atom": 0, "magnetic_order": "ferrimagnetic"}, "notes_on_the_results": {"notes": ["The same calculation in plain r²SCAN gives a mean of 528.75 eV.", "The hole leaves the supercell charged. The DFT code adds 0.28 eV for its periodic images, with the electrons' permittivity of 7.4 to 10.4 that it gives in PBEsol+U."]}, "run_times": {"this_property": ["r²SCAN+U single point (9 atoms, 96 k-points, spin-polarised): 15 s on 4 vCPUs (Intel Xeon).", "PBEsol+U DFPT permittivity and Born charges with their ground state (9 atoms, 360 k-points, further k-points of its own for the field's response, spin-polarised): 27 s on 16 vCPUs (AMD EPYC).", "pydefect, image-charge correction: 1 s on 4 vCPUs (AMD EPYC).", "r²SCAN+U ΔSCF core-level binding energy from a ground state and a core-hole run, 3 runs (54 atoms, 16 k-points, spin-polarised): 1.8 to 2.2 min each on 16 vCPUs, summing to 6.0 min.", "r²SCAN single point (9 atoms, 96 k-points, spin-polarised): 23 s on 4 vCPUs (Intel Xeon).", "r²SCAN ΔSCF core-level binding energy from a ground state and a core-hole run, 3 runs (54 atoms, 16 k-points, spin-polarised): 67 to 71 s each on 16 vCPUs (AMD EPYC), summing to 3.5 min.", "Together these used 2.7 vCPU-hours."]}}